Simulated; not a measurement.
{"formula": "Bi14O16(SeO4)5", "space_group": "C2", "property": "doping limits", "method": {"name": "r²SCAN supercells of the charged native defects, at one k-point, corrected for their size, and set against HSE06's band edges", "program": "VASP 6.6.1, with our DFT code for the band edges and the permittivity, and pydefect 0.10.1 for the correction", "known_error": "Where two crystals' limits differed by 0.75 eV or more, the one with the lower value had reached the higher measured carrier density in 26 of 26 p-type pairs, mostly against three oxides, and 36 of 47 n-type ones, and in wide gaps the limits can be too hopeful by 0.7 eV or more."}, "notes": ["A limit is the Fermi level at which the first of these native defects costs nothing, and says nothing of whether a dopant dissolves or is shallow.", "The remaining notes are on the crystal's structure and ground state.", "With spin–orbit coupling a gap in r²SCAN is usually too narrow, so it needn't be nearer the real one than the gap without."], "caution": "The crystal's structure or ground state is in some doubt; see the notes after the results.", "structure": {"cell": {"a": 35.095, "b": 5.72, "c": 8.316, "beta": 101.44}, "sites": [["Bi", "4c", 0.0262, 0.0028, 0.3217], ["Bi", "4c", 0.0513, 0.499, 0.6129], ["Bi", "4c", 0.1021, 0.4945, 0.2621], ["Bi", "4c", 0.1314, 0.9895, 0.5538], ["Bi", "4c", 0.1788, 0.0031, 0.2172], ["Bi", "4c", 0.2107, 0.5707, 0.5323], ["Bi", "4c", 0.2441, 0, 0.8178], ["Se", "2a", 0, 0.4949, 0], ["Se", "4c", 0.0796, 0.0038, 0.938], ["Se", "4c", 0.1682, 0.5238, 0.893], ["O", "2b", 0, 0.2317, 0.5], ["O", "2b", 0, 0.7249, 0.5], ["O", "4c", 0.0132, 0.3366, 0.8538], ["O", "4c", 0.0356, 0.6575, 0.1016], ["O", "4c", 0.0443, 0.8658, 0.8116], ["O", "4c", 0.0669, 0.1319, 0.0991], ["O", "4c", 0.0732, 0.2731, 0.4307], ["O", "4c", 0.0778, 0.7592, 0.4444], ["O", "4c", 0.0967, 0.1939, 0.823], ["O", "4c", 0.1139, 0.8183, 0.0203], ["O", "4c", 0.1344, 0.5819, 0.7304], ["O", "4c", 0.1479, 0.2227, 0.3695], ["O", "4c", 0.1519, 0.7395, 0.3828], ["O", "4c", 0.1575, 0.4089, 0.0602], ["O", "4c", 0.1938, 0.7643, 0.9525], ["O", "4c", 0.1997, 0.9244, 0.6181], ["O", "4c", 0.1992, 0.3426, 0.8296], ["O", "4c", 0.2295, 0.7376, 0.3308], ["O", "4c", 0.232, 0.2197, 0.3066]], "relaxed_in": "r²SCAN", "starting_structure": "a guess, made by putting other elements into another crystal's structure, and relaxing or resizing it with learned potentials"}, "values": {"host_band_gap_eV": 3.86, "p_type_limit_above_valence_band_eV": 1.81, "n_type_limit_below_conduction_band_eV": null, "growth_for_these_limits": "the one that needs the least gas"}, "ground_state": {"method": "r²SCAN", "program": "our DFT code", "energy_above_hull_meV_per_atom": 0, "magnetic_order": "none"}, "notes_on_the_results": {"notes": ["The limits are from vacancies of Bi, Se and O; the vacancy of a whole SeO₄ ion; interstitial Bi, Se and O; the antisites O on Bi, O on Se, Bi on O, Se on O and Se on Bi. Of the sites of Bi and O, only three each were calculated. Net charges are in brackets, with any spin. With its electrons paired, each is taken at its usual charges, or, if it has none, at growing charges of both signs, up to one that is too great for it, and beyond 4 only as far as its ions' full charges lead. Unpaired electrons are tried where one of those states has a level for them. A listed state needn't be the defect's stable one anywhere in the gap, and at a high charge may include carriers that the host traps beside it. No molecular ion was calculated as an interstitial. The supercell has 110 atoms, and its images lie 10.1 Å apart. There, at one mean-value k-point, away from Γ, VASP relaxed 194 defect structures with PBEsol, and then, with r²SCAN, each defect's best at each charge that it held. A relaxation stops, often at its first step in the second functional, once it is predicted to gain under 4 meV more in the first or 8 meV in the second, and that gain is counted. One that runs out of steps may have up to 50 meV left. The size correction (after Kumagai and Oba) uses a static permittivity of 22 to 47 by axis.", "Aligned by the mean electrostatic potential, HSE06's valence-band top lies 0.54 eV below r²SCAN's, and its conduction-band bottom 0.29 eV above r²SCAN's, whose gap is 3.03 eV with the supercell's settings. These values leave out spin–orbit coupling, which narrows the ground state's gap by 0.38 eV. The chemical potentials are bounded by the crystal's competing phases, calculated in our DFT code with r²SCAN at 0 K, and by O₂ at 1000 K and 1 bar, with free energies from CODATA and the NIST-JANAF tables. Any lower form of its own formula is ignored.", "p-type limit: 1.81 eV, counted from the valence-band top into the gap. With the Fermi level there, Se on Bi (+) costs nothing. This is with chemical potentials, counted from the elements at 0 K, of −3.06 eV for Bi, −2.07 eV for Se and −0.29 eV for O, in equilibrium with solid Bi₁₀O₁₂(SeO₄)₃ (structure by analogy) and solid Bi₂O₂(SeO₃) from the Materials Project. By these energies the crystal can't form from O₂ at 1000 K and 1 bar (−1.10 eV for O), so the growth that needs the least of that gas is taken, whether or not it is the best. For p-type doping it is usually the worst. The limit depends on how stable solid Bi₁₀O₁₂(SeO₄)₃ really is, for which only a predicted structure was used.", "In that growth, with the Fermi level at the valence-band top, the formation energies, in the order in which the donors would pin it, are −1.81 eV for Se on Bi (+), −2.77 eV for the SeO₄ vacancy (2+), −3.14 eV for Se on Bi (3+), −1.93 eV for the O vacancy (2+), −3.21 eV for interstitial Se (4+), −3.19 eV for Bi on O (5+), −2.29 eV for Se on O (4+), −3.13 eV for Bi on O (6+, spin 1/2), −1.55 eV for interstitial Bi (3+), −2.54 eV for interstitial Bi (5+), −1.68 eV for interstitial Bi (4+, spin 1/2), −2.09 eV for Se on O (6+), −0.88 eV for Bi on O (4+, spin 1/2), −1.10 eV for Se on O (5+, spin 1/2), −0.31 eV for Bi on O (3+), 0.06 eV for O on Bi (3+), 0.07 eV for Se on O (3+, spin 1/2), 0.63 eV for O on Bi (2+, spin 1/2), 1.28 eV for O on Se (4+), 1.00 eV for O on Se (3+, spin 1/2), 0.95 eV for O on Se (2+, spin 1), 1.13 eV for interstitial Bi (2+, spin 1/2), 1.38 eV for Se on O (2+), 2.18 eV for Bi on O (2+, spin 1/2), 1.44 eV for O on Bi (+), 1.83 eV for O on Se (+, spin 1/2) and 4.38 eV for Bi on O (+). Where a defect costs more at a greater charge, by these energies it never takes that charge with the Fermi level in the gap. For interstitial Se (6+) and a lower form of Se on O (6+) there is only a rough estimate from PBEsol, by which each would pin the Fermi level later. Se on Bi (+) has 3 O at 1.70 to 1.77 Å, where Bi had 4 O at 2.09 to 2.53 Å (of which 1 O is now 2.78 Å away), and lies 0.5 Å off the site.", "n-type limit: not settled, since a calculation gave no energy for the Se vacancy (6−), which might pin first. The structures that did settle put it at 1.77 eV or more, counted from the conduction-band bottom into the gap. With the Fermi level at that value, interstitial O (2−) costs nothing. This is in the same growth. The limit depends on how stable solid Bi₁₀O₁₂(SeO₄)₃ really is, for which only a predicted structure was used.", "In that growth, with the Fermi level at the conduction-band bottom, the formation energies, in the order in which the acceptors would pin it, are −3.55 eV for interstitial O (2−), −5.22 eV for the Bi vacancy (3−), −3.87 eV for O on Bi (3−), −6.21 eV for O on Bi (5−), −2.23 eV for O on Bi (2−, spin 1/2), −4.08 eV for O on Bi (4−, spin 1/2), −1.02 eV for interstitial O (−, spin 1/2), −6.04 eV for O on Se (6−), −4.72 eV for O on Se (5−, spin 1/2), −3.64 eV for O on Se (4−), −2.08 eV for O on Se (3−, spin 1/2), −1.66 eV for Se on O (4−), 0.10 eV for O on Bi (−), 0.36 eV for Se on O (3−, spin 1/2), 0.33 eV for O on Se (2−, spin 1), 1.63 eV for Bi on O (3−), 1.89 eV for Se on O (2−), 2.81 eV for Bi on O (2−, spin 1/2), 3.12 eV for O on Se (−, spin 3/2), 4.17 eV for Se on O (−, spin 1/2) and 4.68 eV for Bi on O (−). For a lower form of O on Se (6−), O on Se (8−) and a lower form of Se on O (4−) there is only a rough estimate from PBEsol, by which each would pin the Fermi level later. Interstitial O (2−) has 3 Bi at 2.22 to 2.27 Å and 1 O at 2.60 Å, and one O atom has moved 0.9 Å away from it.", "HSE06 often falls short in a gap this wide. DD-RSH-CAM, a hybrid whose exact exchange follows the crystal's screening in r²SCAN, puts the band edges 4.7 eV apart, by our DFT code and without spin–orbit coupling. In oxides that is often 0.5 eV or more too wide. With its edges in place of HSE06's, the same defects would give a p-type limit of 2.37 eV. In our tests on four oxides and nitrides, published n-type limits lay within about 0.2 eV of DD-RSH-CAM's, and three p-type ones between the two hybrids'.", "Se on O (8+), Se on O (7+) and Se on Bi (2+) are left out, since each doesn't hold that charge here, and takes electrons from the valence band or from distant atoms. Whether a defect holds a charge was tested only in PBEsol or r²SCAN, so a state that is left out might be held with the Fermi level between r²SCAN's band edge and HSE06's. One of the runs for each of O on Se (4+), Se on O (8+), O on Bi (3−), O on Bi (5−), O on Se (2−, spin 1), O on Se (4−), O on Se (6−) and O on Se (8−) gave no usable energy, so a cheaper form may have been missed. A hole or an electron in a wide orbital that is made of a band's own states is taken to move with that band's edge from r²SCAN to HSE06. The formation energies above include that change, which is 1.08 eV for O on Se (4+), 0.54 eV for O on Se (3+, spin 1/2) and 0.54 eV for Bi on O (6+, spin 1/2).", "The remaining notes are on the crystal's structure and ground state.", "The ground state's band edges weren't searched for again with spin–orbit coupling, so its gap with that may be too wide.", "Without spin–orbit coupling, a wide gap in r²SCAN of an oxide of Bi is typically within about 10% of the measured edge of absorption."]}, "run_times": {"this_property": ["Our DFT code, r²SCAN single point (55 atoms, 60 k-points): 39 s on 16 vCPUs (AMD EPYC).", "Our DFT code, HSE06 single point with band energies (55 atoms, 15 k-points, bands at 3 k-points): 7.6 min on 32 vCPUs (AMD EPYC).", "Our DFT code, r²SCAN single point with band energies (55 atoms, 25 k-points, bands at 4 k-points): 28 s on 16 vCPUs (AMD EPYC).", "Our DFT code, r²SCAN DFPT Γ-point phonons, permittivity and Born charges with their ground state (55 atoms, 15 k-points, further k-points of its own for the field's response): 10 min on 16 vCPUs (AMD EPYC).", "Our DFT code, r²SCAN DFPT Γ-point phonons with their ground state (55 atoms, 60 k-points): 51 min on 16 vCPUs (AMD EPYC).", "pydefect, finite-size charge corrections, 230 runs: 2 to 5 s each on 4 vCPUs, summing to 10 min.", "Our DFT code, r²SCAN DFPT permittivity and Born charges with their ground state (55 atoms, 15 k-points, further k-points of its own for the field's response): 1.9 min on 16 vCPUs (AMD EPYC).", "Our DFT code, RPA@r²SCAN dielectric matrix at one q-point with its ground state (55 atoms, 3 k-points, 3,413 empty bands, 100 eV screening cutoff): 12 min on 16 vCPUs (AMD EPYC).", "Our DFT code, DD-RSH-CAM single point (55 atoms, 15 k-points): 7.7 min on 32 vCPUs (AMD EPYC).", "Our DFT code, DD-RSH-CAM's screened stand-in single point with band energies (55 atoms, 15 k-points, bands at 3 k-points): 10 min on 32 vCPUs (AMD EPYC).", "Its runs, timed or not, include those on the perfect crystal, and any on an element, but not those behind its hull of competing phases."]}}